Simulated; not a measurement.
{"formula": "ZrTiSbP", "space_group": "P6_3mc", "property": "optical response and colour of a metal", "method": {"name": "r²SCAN", "program": "dft", "known_error": "In our tests on 21 metals, its reflectance near 633 nm missed the measured one by 4 percentage points in the median, but by 19 to 28 in copper, TiN and AuAl₂, and in an earlier test by 38 in VN."}, "notes": ["The spectrum is that of independent particles, without local fields or spin–orbit coupling. The free electrons' damping isn't calculated, but taken as 0.1 eV. The transitions between bands are smeared by 0.1 eV, and their lifetimes, which would smooth peaks and dips, are left out.", "A reflectance is a flat surface's at normal incidence, and the colour is that of its mirror reflection in daylight. They and ε are means over polarisations. The film is free-standing and has that mean ε, and the sunlight is AM1.5G. The sphere is far smaller than the wavelength, and a value for a range is a mean over photon energy. The dip is the lowest clear local minimum from 390 to 750 nm, and its place is only rough.", "The lowest plasmon is taken as the first energy at which ε₁ rises through zero with an ε₂ under 2, or under 5 if that zero is sharp. The strongest peak of energy loss can lie far higher. Over 8 eV ε₁ often grazes zero, so the plasmon can be many eV wide, and another zero could have counted. Its energy hasn't been tested against measurement."], "structure": {"cell": {"a": 3.744, "c": 12.943}, "sites": [["Zr", "2b", "1/3", "2/3", 0], ["Ti", "2b", "1/3", "2/3", 0.2964], ["Sb", "2b", "1/3", "2/3", 0.6559], ["P", "2a", 0, 0, 0.3893]], "relaxed_in": "r²SCAN", "starting_structure": "a calculated one from the Open Quantum Materials Database"}, "values": {"unscreened_plasma_energy_of_free_electrons_eV": 2.3, "least_unscreened_plasma_energy_over_polarisations_eV": 2.15, "polarisation_of_plasmon_and_onset": "none, as they are those of the mean ε", "lowest_plasmon_eV": 18.41, "interband_onset_eV": null, "reflectance_percent": {"450 nm": 46, "550 nm": 46, "633 nm": 49, "650 nm": 48}, "permittivity_at_633_nm": {"ε1": 4.9, "ε2": 18}, "dip_in_reflectance": {"wavelength_nm": 500, "reflectance_percent": 45}, "interband_ε2": {"0.5 eV": 57, "0.75 eV": 42, "1 eV": 35, "1.25 eV": 26, "1.5 eV": 20, "2 eV": 18, "3 eV": 21, "5 eV": 9.0}, "colour_CIELAB": {"L*": 74, "a*": 2, "b*": 0, "C*": 2}, "sunlight_absorbed_by_an_opaque_piece_percent": 48, "daylight_through_a_10_nm_film_percent": 27, "width_of_hyperbolic_range_eV": 0.0, "absorption_of_a_small_sphere_in_water_um2_per_um3": {"400 to 700 nm": 12, "700 to 1350 nm": 5.7}, "mean_interband_ε2_from_800_to_2500_nm": 34}, "ground_state": {"method": "r²SCAN", "program": "dft", "energy_above_hull_meV_per_atom": 9, "magnetic_order": "none"}, "notes_on_the_results": {"notes": ["The free electrons' plasma energy is 2.30 eV (2.4 across c and 2.1 along c). The mean ε₁ first rises through zero at 0.31 eV, but with an ε₂ of 91 that is too damped to count as a plasmon. The lowest zero that is sharp, or has little loss, is the plasmon at 18.41 eV.", "Up to 8 eV, the mean ε₂ of the transitions between bands has a local peak of 21 at 3.0 eV. It is already over 1 at 0.3 eV, the lowest energy that is looked at, so no onset is given. A clear window, in which it stays under 1 just above the plasmon, is looked for only where the plasmon lies under 5 eV.", "At 633 nm, by axis, ε is 7.8 + 16i across c and −0.76 + 21i along c. Depending on the polarisation, it reflects 45% across c and 55% along c, a contrast of 10 points.", "The absorption of a small sphere of it in water has no strong, clear peak between 0.5 and 5 eV, but rises to 50 μm² per μm³ by 5 eV. The sphere's plasmon needs ε₁ near −3.5 and a small ε₂.", "From 3.19 eV to 4.01 eV, ε₁ is negative for one polarisation and positive for another, and that is the widest of several such stretches. But to count as hyperbolic it has to be larger in size than ε₂ in both, and no such range is 0.05 eV wide. Within that stretch it comes nearest at 3.47 eV, where ε is −1.3 + 16i across c and 1.1 + 13i along c."]}, "run_times": {"this_property": ["r²SCAN single point with independent-particle optics (8 atoms, 576 k-points, 66 empty bands, k·p interpolation between the k-points): 33 min on 4 vCPUs (AMD EPYC)."]}}